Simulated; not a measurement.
{"formula": "YNb(PO4)2(SO4)", "space_group": "Cc", "property": "band gap", "method": {"name": "HSE06, without phonons or spin–orbit coupling, but for the values that name the coupling", "program": "dft"}, "notes": ["Coordinates of k are in the reciprocal axes of the conventional cell."], "values": {"band_gap_eV": 4.04, "gap_type": "direct", "valence_top_at": "zone-boundary point k = (1, 0, 0)", "conduction_bottom_at": "zone-boundary point k = (1, 0, 0)", "least_direct_gap_eV": 4.04, "band_gap_with_spin_orbit_eV": 4.03}, "structure": {"cell": {"a": 15.516, "b": 8.941, "c": 9.257, "beta": 124.94}, "sites": [["Y", "4a", -0.0037, 0.2493, -0.0095], ["Nb", "4a", 0.217, 0.2614, 0.6495], ["P", "4a", 0.1259, 0.4718, 0.8345], ["P", "4a", 0.4655, 0.3673, 0.8286], ["S", "4a", 0.2442, 0.0814, 0.3399], ["O", "4a", 0.0509, 0.4373, 0.1764], ["O", "4a", 0.0769, 0.3584, 0.8848], ["O", "4a", 0.0673, 0.2112, 0.4883], ["O", "4a", 0.1588, 0.1605, 0.1888], ["O", "4a", 0.2013, 0.4218, 0.4962], ["O", "4a", 0.2013, 0.3873, 0.798], ["O", "4a", 0.2312, 0.0834, 0.8046], ["O", "4a", 0.2432, 0.106, 0.498], ["O", "4a", 0.3437, 0.1262, 0.3714], ["O", "4a", 0.3686, 0.2798, 0.8005], ["O", "4a", 0.4606, 0.4735, 0.3739], ["O", "4a", 0.4617, 0.3515, 0.6648]], "relaxed_in": "r²SCAN", "starting_structure": "a calculated one from the Materials Project"}, "ground_state": {"method": "r²SCAN", "program": "dft", "energy_above_hull_meV_per_atom": 42, "band_gap_eV": 2.96, "magnetic_order": "none"}, "notes_on_the_results": {"notes": ["The gap with spin–orbit coupling is HSE06's, less the 0.01 eV that the coupling takes from the gap in r²SCAN on this structure."], "on_the_method": {"known_error": "In our tests on 35 oxides of early transition metals to which it gave over 4 eV, HSE06's gap was always wider than the measured one, mostly an edge of absorption, by 1.0 eV on average."}}, "run_times": {"this_property": ["HSE06 single point with band energies (34 atoms, 3×3×3 k-mesh, bands at 6 k-points): 55 s on 32 vCPUs (AMD EPYC).", "r²SCAN+SOC single point with band energies (34 atoms, 24 k-points, with a search for the band edges over many further k-points): 2.4 min on 16 vCPUs (AMD EPYC).", "Together these used 68 vCPU-minutes.", "Of these, the runs added for a study of the band edges with spin–orbit coupling (methods run: r²SCAN+SOC) used 38 vCPU-minutes.", "A calculation may also rest on runs that weren't added for it."]}}